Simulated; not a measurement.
{"formula": "Ba4SiBr4", "space_group": "C2/m", "property": "effective masses", "method": {"name": "r²SCAN+rVV10 without spin–orbit coupling or phonons, as the bare bands' conductivity masses, averaged over each edge's carriers at 300 K", "program": "The DFT code and BoltzTraP2 26.3.1", "known_error": "In our tests against HSE06 with spin–orbit coupling, r²SCAN's mean masses were 8% off for the electrons of 12 semiconductors and 13% off for the holes of nine, which were mostly too light."}, "notes": ["A carrier's mass is the harmonic mean over directions.", "The distance to the next band is the least at one k-point, among the states within 0.1 eV of the edge.", "Values are capped at 50 mₑ. A heavier mass is only rough, and the interpolation's noise can make it far too light.", "Coordinates of k are in the reciprocal axes of the conventional cell."], "caution": "The crystal's structure or ground state is in some doubt; see the notes after the results.", "values": {"electron_mass_mₑ": 0.56, "electron_masses_by_direction_mₑ": {"along b": 0.38, "at 6° from [10−1]": 0.55, "at 28° from [101]": 1.1}, "electron_density_of_states_mass_mₑ": 0.6, "effective_density_of_conduction_states_at_300_K_per_cm3": 1.2e+19, "conduction_bottom_at": "zone-boundary point k = (1, 0, 0)", "distance_to_the_next_conduction_band_eV": 0.9, "hole_mass_mₑ": 1.8, "hole_masses_by_direction_mₑ": {"along b": 0.67, "at 25° from [101]": 6.1, "at 10° from [10−1]": "over 50"}, "hole_density_of_states_mass_mₑ": 3.9, "effective_density_of_valence_states_at_300_K_per_cm3": 1.9e+20, "valence_top_at": "Γ", "distance_to_the_next_valence_band_eV": 0.16}, "structure": {"cell": {"a": 16.395, "b": 4.943, "c": 8.914, "beta": 108.83}, "sites": [["Ba", "4i", 0.1664, 0, 0.296], ["Ba", "4i", 0.4172, 0, 0.1543], ["Si", "2a", 0, 0, 0], ["Br", "4i", 0.2362, 0, 0.8222], ["Br", "4i", 0.3891, 0, 0.5213]], "relaxed_in": "r²SCAN+rVV10", "starting_structure": "a calculated one from the Alexandria database"}, "ground_state": {"method": "r²SCAN+rVV10", "program": "dft", "energy_above_hull_meV_per_atom": 11, "magnetic_order": "none"}, "notes_on_the_results": {"notes": ["Holes, whose edge lies at Γ: 0.67 mₑ along b, 6.06 at 25° from [101] and 64 at 10° from [10−1], with a harmonic mean of 1.78. Their density-of-states mass, with all bands and valleys, is 3.87 mₑ. At the edge's own wavevector, the next band lies 0.31 eV lower. Among the states within 0.1 eV of the edge, that vertical distance falls to about 0.16 eV.", "The remaining notes are on the crystal's structure and ground state.", "The crystal's relaxation moved far from the starting structure.", "At its size, the gap in r²SCAN+rVV10 is typically 20 to 40% too narrow, by our tests, and can be under half the real one."]}, "run_times": {"this_property": ["r²SCAN+rVV10 single point with band energies, 5 runs (9 atoms, 80 k-points): from 7 s (bands at 50 k-points) to 15 s (bands at 287 k-points) on 16 vCPUs (Intel Xeon), summing to 62 s.", "r²SCAN+rVV10 single point with band energies (9 atoms, 80 k-points, bands at 1 k-point): 13 s on 4 vCPUs (Intel Xeon).", "BoltzTraP2, band interpolation and Boltzmann transport (9 atoms, 4 bands, 568 irreducible k-points): 4 s on 4 vCPUs (AMD EPYC).", "Together these used 18 vCPU-minutes."]}}